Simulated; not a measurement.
{"formula": "NaCuCrCl6", "space_group": "C2", "property": "relaxed structure and formation energy", "method": {"name": "r²SCAN+U (U = 1 eV on Cr)", "program": "dft", "known_error": "On oxides and halides with a U in our tests, it missed measured formation enthalpies by 0.03 eV per atom and volumes by 1% on average. Its competing phases and elements may have used any of our builds. Put on one zero, their energies agreed within 0.13 meV per atom in nine of ten, but about one magnetic run in fifty ended in another state."}, "notes": ["A learned potential took the relaxation's first steps, and DFT finished it. No distortion of lower symmetry was looked for, except any that an order of spins or orbitals brings, so the crystal may be unstable against one.", "The hull is built from a list of measured and predicted phases of these elements, in the same method. Most of those were relaxed by a learned potential and then loosely by DFT, which in a few left the potential's cell as it was.", "The energies of the metals with a U, and of O₂, F₂ and Cl₂, each have a shift that is fitted to measured formation enthalpies.", "A label such as Cl1 counts that element's sites, in the structure's order.", "The formation energy is relative to bcc Na, fcc Cu, Cr's fitted energy and Cl₂'s fitted energy.", "Our list of phases has no other structure of this formula, so none was compared.", "r²SCAN binds monovalent Cu in halides too weakly against divalent Cu and the metal, by 0.3 to 0.5 eV for each Cu atom in our tests against measurement. So it makes the real CuCl, CuBr and CuI unstable, and halides with less Cu too stable.", "Its gap is called direct or indirect in the zone of the magnetic cell, which is twice as large as the crystal's primitive cell and folds its bands.", "r²SCAN+U can choose the wrong magnetic order, or give one to a crystal that really has none."], "caution": "Some of these results are doubtful; see the notes after them.", "structure": {"cell": {"a": 6.381, "b": 10.404, "c": 6.137, "beta": 93.07}, "sites": [["Na", "2a", 0, 0, 0], ["Cu", "2b", 0, 0.6702, 0.5], ["Cr", "2b", 0, 0.3331, 0.5], ["Cl", "4c", 0.1315, 0.5054, 0.7236], ["Cl", "4c", 0.1622, 0.1869, 0.7373], ["Cl", "4c", 0.1892, 0.8253, 0.7002]], "relaxed_in": "r²SCAN+U (U = 1 eV on Cr)", "before_relaxation": {"source": "a calculated one from the Alexandria database", "space_group": "P312", "cell": {"a": 6.24, "c": 6.179}, "sites": [["Na", "1a", 0, 0, 0], ["Cu", "1d", "1/3", "2/3", 0.5], ["Cr", "1f", "2/3", "1/3", 0.5], ["Cl", "6l", 0.3714, 0.0126, 0.7178]]}}, "values": {"formation_energy_eV_per_atom": -1.313, "energy_above_hull_meV_per_atom": 28, "band_gap_eV": 0.75, "gap_is_direct": true, "least_direct_gap_eV": 0.75, "density_g_per_cm3": 2.87, "volume_Å3_per_atom": 22.6, "magnetic_order": "antiferromagnetic", "kind_of_order_is_decided_in_this_method": true, "net_moment_μB_per_formula_unit": 0.0, "dimensions_of_bonding": 3, "is_polar": true, "nearest_neighbours_Å": {"Cr–Cl": 2.31, "Cu–Cl": 2.32, "Na–Cl": 2.76}, "neighbours": {"Na": "6 Cl (2 at 2.76, 2 at 2.83 and 2 at 2.90 Å) [NaCl₆ octahedron, angles 84 to 102°]", "Cu": "6 Cl (2 at 2.32, 2 at 2.33 and 2 at 2.67 Å) [CuCl₆ octahedron, uneven bonds, angles 80 to 95°]", "Cr": "6 Cl (2 at 2.31, 2 at 2.38 and 2 at 2.39 Å) [CrCl₆ octahedron, angles 82 to 98°]", "Cl1": "1 Cu at 2.32 Å, 1 Cr at 2.38 Å (Cu–Cl–Cr 96°) and 1 Na at 2.83 Å", "Cl2": "1 Cr at 2.31 Å, 1 Cu at 2.67 Å and 1 Na at 2.76 Å", "Cl3": "1 Cu at 2.33 Å, 1 Cr at 2.39 Å (Cu–Cl–Cr 100°) and 1 Na at 2.90 Å"}, "shortest_distances_of_other_pairs_Å": {"Cu–Cr": 3.51}, "lowest_mixture_of_other_formulas": [{"formula": "CrCl3", "space_group": "R-3", "share_of_atoms": 0.444, "formation_energy_eV_per_atom": -1.42, "structure_is_from": "the Materials Project"}, {"formula": "CuCl2", "space_group": "C2/m", "share_of_atoms": 0.333, "formation_energy_eV_per_atom": -0.739, "structure_is_from": "the Materials Project"}, {"formula": "NaCl", "space_group": "Fm-3m", "share_of_atoms": 0.222, "formation_energy_eV_per_atom": -2.086, "structure_is_from": "the Materials Project"}], "energy_above_that_mixture_meV_per_atom": 28}, "notes_on_the_results": {"notes": ["The crystal's relaxation began in space group P312 with 9 atoms in the primitive cell, and didn't keep that symmetry.", "Through its 6 Cl, Na shares corners with 6 Cu and 6 Cr. Through its 6 Cl, Cu shares edges with 3 Cr, and corners with 6 Na. Through its 6 Cl, Cr shares edges with 3 Cu, and corners with 6 Na.", "Occupations of the d shells' natural orbitals, out of 1 for each spin, with U = 1 eV on Cr: Cr, majority 0.98 × 3, 0.38, 0.36 and minority 0.26, 0.24, 0.09, 0.08 × 2.", "The crystal has moments on Cu, which has no U, and in our tests on such compounds the gap in r²SCAN+U was typically a third of HSE06's."]}, "run_times": {"relaxation_and_ground_state": ["The learned potential PET-OMat, first guess at the structure, which DFT may not use (9 atoms): 9 s on 4 vCPUs (AMD EPYC).", "r²SCAN+U single point, 22 runs: from 12 s (9 atoms, 60 k-points, spin-polarised, light settings) to 56 s (9 atoms, 4×4×4 k-mesh, spin-polarised) on 4 vCPUs, summing to 11 min.", "r²SCAN+U single point, 10 runs (spin-polarised): from 11 s (18 atoms, 32 k-points, light settings) to 37 s (36 atoms, 16 k-points, light settings) on 16 vCPUs (Intel Xeon), summing to 4.3 min.", "r²SCAN+U search for the lowest filling of the orbitals, 2 runs (9 atoms, 3×3×3 k-mesh, spin-polarised, light settings): 32 to 35 s each on 4 vCPUs (Intel Xeon).", "r²SCAN+U relaxation, 5 runs (spin-polarised): from 19 s (9 atoms, 90 k-points, 5 steps) to 54 s (9 atoms, 6×6×6 k-mesh, 6 steps) on 16 vCPUs (Intel Xeon), summing to 2.8 min.", "r²SCAN+U single point with band energies, 3 runs (18 atoms, 90 k-points, spin-polarised): from 41 s (bands at 10 k-points) to 76 s (bands at 45 k-points) on 16 vCPUs (Intel Xeon), summing to 2.9 min.", "Together these used 3.5 vCPU-hours."]}}